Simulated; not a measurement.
{"formula": "IrSi3As2", "space_group": "P1", "property": "Raman spectrum", "method": {"name": "harmonic modes at Γ, from force constants, Born charges and Raman tensors by perturbation theory in r²SCAN, with Placzek's formula for a powder's areas at 532 nm and 300 K, off resonance", "program": "The DFT code, with our own scripts for the modes, their symmetries and their areas", "known_error": "In our tests on 40 insulators, half of 110 measured Raman lines were met within 1.4%, and nine in ten within 7%; the line of largest area was the one that is measured strongest in 8 of 10 crystals (whose spectra we took from memory), and no efficiency was set against a measured one."}, "notes": ["Strongest means of largest area. Widths aren't calculated, and a narrow line may stand taller.", "Only a few kinds of bond are examined in naming a mode's motion, so it may also stretch others.", "Polar modes are given at their transverse frequencies, with only the Raman area that is scattered within about 15 cm⁻¹ of those. Their longitudinal and oblique waves scatter at other frequencies, and are left out of the lines, the total and the shares.", "Stability away from Γ wasn't calculated.", "The values leave out spin–orbit coupling."], "caution": "Some of these results are doubtful; see the notes after them.", "structure": {"cell": {"a": 5.238, "b": 5.674, "c": 7.8, "alpha": 95.21, "beta": 93.18, "gamma": 109.23}, "sites": [["Ir", "1a", 0, 0, 0], ["Ir", "1a", 0.1196, 0.2443, 0.3828], ["Si", "1a", 0.1813, 0.7379, 0.8231], ["Si", "1a", 0.3413, 0.0176, 0.2135], ["Si", "1a", 0.4602, 0.2862, 0.6214], ["Si", "1a", 0.7108, 0.6155, 0.0764], ["Si", "1a", 0.7798, 0.2522, 0.1608], ["Si", "1a", 0.8189, 0.8866, 0.481], ["As", "1a", 0.3138, 0.3953, 0.891], ["As", "1a", 0.428, 0.6596, 0.2976], ["As", "1a", 0.6249, 0.975, 0.7415], ["As", "1a", 0.9145, 0.5299, 0.5617]], "relaxed_in": "r²SCAN", "starting_structure": "a calculated one from the Alexandria database"}, "values": {"lines_allowed_by_symmetry": 33, "strongest_line_cm-1": 518, "strongest_line_percent_of_area": 17, "strongest_line_efficiency_1e-9_per_cm_per_sr": 10000, "total_efficiency_1e-9_per_cm_per_sr": 60000, "lines": [{"frequency_cm-1": 109, "symmetry": "A", "area_percent_of_strongest": 24, "kinetic_energy_and_motion": "Ir 70%, As 20%"}, {"frequency_cm-1": 123, "symmetry": "A", "area_percent_of_strongest": 18, "kinetic_energy_and_motion": "Ir 53%, As 34%"}, {"frequency_cm-1": 128, "symmetry": "A", "area_percent_of_strongest": 16, "kinetic_energy_and_motion": "As 44%, Ir 40%, Si 16%"}, {"frequency_cm-1": 134, "symmetry": "A", "area_percent_of_strongest": 49, "kinetic_energy_and_motion": "As 53%, Ir 31%, Si 16%"}, {"frequency_cm-1": 147, "symmetry": "A", "area_percent_of_strongest": 63, "kinetic_energy_and_motion": "Ir 69%, As 22%"}, {"frequency_cm-1": 151, "symmetry": "A", "area_percent_of_strongest": 34, "kinetic_energy_and_motion": "As 54%, Ir 32%"}, {"frequency_cm-1": 157, "symmetry": "A", "area_percent_of_strongest": 2, "kinetic_energy_and_motion": "As 68%, Ir 18%"}, {"frequency_cm-1": 162, "symmetry": "A", "area_percent_of_strongest": 7, "kinetic_energy_and_motion": "As 70%, Si 24%"}, {"frequency_cm-1": 168, "symmetry": "A", "area_percent_of_strongest": 14, "kinetic_energy_and_motion": "As 77%"}, {"frequency_cm-1": 178, "symmetry": "A", "area_percent_of_strongest": 11, "kinetic_energy_and_motion": "As 65%, Si 18%, Ir 17%"}, {"frequency_cm-1": 182, "symmetry": "A", "area_percent_of_strongest": 17, "kinetic_energy_and_motion": "As 69%, Si 24%"}, {"frequency_cm-1": 193, "symmetry": "A", "area_percent_of_strongest": 9, "kinetic_energy_and_motion": "As 68%, Si 17%"}, {"frequency_cm-1": 193, "symmetry": "A", "area_percent_of_strongest": 9, "kinetic_energy_and_motion": "As 67%, Ir 23%"}, {"frequency_cm-1": 208, "symmetry": "A", "area_percent_of_strongest": 3, "kinetic_energy_and_motion": "As 71%, Ir 18%"}, {"frequency_cm-1": 215, "symmetry": "A", "area_percent_of_strongest": 5, "kinetic_energy_and_motion": "As 71%, Ir 19%"}, {"frequency_cm-1": 249, "symmetry": "A", "area_percent_of_strongest": 3, "kinetic_energy_and_motion": "Si 55%, As 37%"}, {"frequency_cm-1": 265, "symmetry": "A", "area_percent_of_strongest": 4, "kinetic_energy_and_motion": "Si 91%; stretches Ir–Si"}, {"frequency_cm-1": 297, "symmetry": "A", "area_percent_of_strongest": 7, "kinetic_energy_and_motion": "Si 87%; stretches Ir–Si"}, {"frequency_cm-1": 313, "symmetry": "A", "area_percent_of_strongest": 7, "kinetic_energy_and_motion": "Si 86%; stretches Ir–Si"}, {"frequency_cm-1": 327, "symmetry": "A", "area_percent_of_strongest": 28, "kinetic_energy_and_motion": "Si 84%"}, {"frequency_cm-1": 338, "symmetry": "A", "area_percent_of_strongest": 6, "kinetic_energy_and_motion": "Si 82%, As 17%"}, {"frequency_cm-1": 346, "symmetry": "A", "area_percent_of_strongest": 23, "kinetic_energy_and_motion": "Si 87%; stretches Ir–Si"}, {"frequency_cm-1": 350, "symmetry": "A", "area_percent_of_strongest": 8, "kinetic_energy_and_motion": "Si 77%, As 22%"}, {"frequency_cm-1": 364, "symmetry": "A", "area_percent_of_strongest": 7, "kinetic_energy_and_motion": "Si 80%, As 19%"}, {"frequency_cm-1": 378, "symmetry": "A", "area_percent_of_strongest": 11, "kinetic_energy_and_motion": "Si 80%, As 20%"}, {"frequency_cm-1": 392, "symmetry": "A", "area_percent_of_strongest": 9, "kinetic_energy_and_motion": "Si 82%, As 18%"}, {"frequency_cm-1": 395, "symmetry": "A", "area_percent_of_strongest": 33, "kinetic_energy_and_motion": "Si 85%"}, {"frequency_cm-1": 402, "symmetry": "A", "area_percent_of_strongest": 18, "kinetic_energy_and_motion": "Si 84%, As 15%"}, {"frequency_cm-1": 414, "symmetry": "A", "area_percent_of_strongest": 15, "kinetic_energy_and_motion": "Si 87%; stretches Ir–Si"}, {"frequency_cm-1": 416, "symmetry": "A", "area_percent_of_strongest": 4, "kinetic_energy_and_motion": "Si 89%; stretches Ir–Si"}, {"frequency_cm-1": 442, "symmetry": "A", "area_percent_of_strongest": 34, "kinetic_energy_and_motion": "Si 87%; stretches Ir–Si"}, {"frequency_cm-1": 499, "symmetry": "A", "area_percent_of_strongest": 1, "kinetic_energy_and_motion": "Si 98%; stretches Si–Si"}, {"frequency_cm-1": 518, "symmetry": "A", "area_percent_of_strongest": 100, "kinetic_energy_and_motion": "Si 99%; stretches Ir–Si and Si–Si"}], "optical_modes_by_where_symmetry_allows_them": {"Raman and infrared": "33A"}, "mean_electronic_permittivity": 17.09}, "ground_state": {"method": "r²SCAN", "program": "dft", "energy_above_hull_meV_per_atom": 75, "magnetic_order": "none"}, "notes_on_the_results": {"notes": ["In the vibration at 518 cm⁻¹, with the largest move of an atom taken as 0.1 Å, the first-order changes of length include +0.12 to +0.14 Å for Si–Si (2.33 to 2.35 Å long, and changing most at 2.33), −0.08 to 0.00 Å for Ir–Si (2.34 to 2.44 Å long, and changing most at 2.42) and 0.00 to +0.04 Å for Si–As (2.35 to 2.44 Å long, and changing most at 2.36).", "For the three strongest lines, the sites with at least 15% of the kinetic energy are: Si5 (46%), Si2 (35%) and Si4 (15%) in the A line at 518 cm⁻¹; Ir1 (52%) and Ir2 (17%) in the A line at 147 cm⁻¹; As3 (21%), As4 (20%), Ir2 (16%) and Ir1 (15%) in the A line at 134 cm⁻¹. An element's sites are numbered in the structure's order.", "With a least direct gap of only 1.01 eV in r²SCAN, the Raman strengths are rough, and in our test a gap of 1.2 eV gave ZnO the wrong strongest line. They grow fast as a gap narrows, so any error in the gap shows in them, and a laser of 2.33 eV that is near the real gap, or above it, gives other strengths, by resonance.", "The remaining notes are on the crystal's structure and ground state.", "At its size, the gap in r²SCAN is typically 20 to 40% too narrow, by our tests, and can be under half the real one."]}, "run_times": {"this_property": ["r²SCAN DFPT Γ-point phonons, permittivity and Born charges with their ground state (12 atoms, 120 k-points, 432-point k-mesh for the density and further k-points of its own for the field's response): 8.8 min on 16 vCPUs (Intel Xeon).", "r²SCAN DFPT Raman tensors and χ⁽²⁾ with their ground state (12 atoms, 60 k-points, 770-point k-mesh for the density and further k-points of its own for the field's response): 43 min on 16 vCPUs (Intel Xeon).", "Together these used 14 vCPU-hours."]}}